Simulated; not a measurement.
{"formula": "SrCuRuO5", "space_group": "C2/c", "property": "dielectric response", "method": {"name": "PBEsol+U (U = 7 eV on Cu and 3.5 eV on Ru) perturbation theory, at 0 K", "program": "dft", "known_error": "In our tests of PBEsol on magnetic insulators, nearly all with a U, the electronic permittivity was typically 17% above the measured one (17 crystals, whose mean errors ran from 5 to 40%), and the static one typically 15% off, mostly too high, and at worst by about 43% (19, many measured at room temperature), but no tested crystal had a moment on a 4d or 5d metal."}, "notes": ["HSE06, or a U, can also open a gap in a crystal that is really a metal, and an insulator's response then doesn't apply to it.", "The remaining notes are on the crystal's structure and ground state.", "r²SCAN binds monovalent Cu in oxides too weakly against divalent Cu and the metal, by about 0.1 eV for each Cu atom in our test against measurement. So it makes Cu₂O unstable against CuO and Cu, though the real one is stable.", "Without a U, r²SCAN can turn an insulating oxide or halide with moments into a metal.", "r²SCAN can give a metal moments that are too large, or that the real one lacks, and can choose the wrong order."], "caution": "Some of these results are doubtful; see the notes after them.", "structure": {"cell": {"a": 6.31, "b": 9.368, "c": 7.227, "beta": 109.31}, "sites": [["Sr", "4e", 0, 0.334, 0.25], ["Cu", "4e", 0, 0.6828, 0.25], ["Ru", "4a", 0, 0, 0], ["O", "4e", 0, 0.0666, 0.25], ["O", "8f", 0.0834, 0.1913, 0.5894], ["O", "8f", 0.1918, 0.4493, 0.9357]], "relaxed_in": "r²SCAN", "starting_structure": "a calculated one from the Alexandria database"}, "values": {"static_permittivity": null, "electronic_permittivity": null, "ionic_permittivity": null, "refractive_index": null, "principal_refractive_indices": null, "birefringence": null, "reflectance_below_the_gap": null, "electronic_polarisability_Å3_per_formula_unit": null, "static_permittivity_tensor": null, "electronic_permittivity_tensor": null, "born_charges_e": null, "infrared_active_frequencies_cm-1": null, "permittivity_that_each_adds": null, "other_optical_frequencies_cm-1": null, "highest_polar_longitudinal_frequency_cm-1": null}, "ground_state": {"method": "r²SCAN", "program": "dft", "energy_above_hull_meV_per_atom": 100, "magnetic_order": "ferrimagnetic"}, "notes_on_the_results": {"notes": ["No permittivity is given. In r²SCAN the gap is under 0.3 eV, so the crystal was relaxed again in PBEsol+U, with a U of 7 eV on Cu and 3.5 eV on Ru. These results are for that crystal, and the structure that is given is the one from which it began. The new cell is 0.7% smaller. In PBEsol+U the crystal has no gap, so it screens a steady field completely.", "The crystal has no gap in r²SCAN, and a separate run found one of 0.42 eV in HSE06.", "The remaining notes are on the crystal's structure and ground state.", "The ground state leaves out spin–orbit coupling, which is strong on Ru, and can change or remove the moments, and with them the order and any gap."]}, "run_times": {"this_property": ["PBEsol+U single point, 10 runs (16 atoms, spin-polarised): from 8 s (24 k-points, light settings) to 22 s (48 k-points) on 4 vCPUs (Intel Xeon), summing to 2.2 min.", "PBEsol+U single point (16 atoms, 512 k-points, spin-polarised): 29 s on 16 vCPUs (Intel Xeon).", "PBEsol+U search for the lowest filling of the orbitals, 2 runs (16 atoms, 18 k-points, spin-polarised, light settings): 11 to 67 s each on 4 vCPUs (Intel Xeon).", "PBEsol+U relaxation (16 atoms, 192 k-points, spin-polarised, 8 steps): 38 s on 16 vCPUs (Intel Xeon).", "PBEsol+U single point with band energies, 3 runs (16 atoms, 512 k-points, spin-polarised): from 30 s (bands at 10 k-points) to 47 s (bands at 364 k-points) on 16 vCPUs (Intel Xeon), summing to 1.9 min.", "Together these used 63 vCPU-minutes."]}}